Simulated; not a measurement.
{"formula": "VIr", "space_group": "Cmmm", "property": "orbital make-up of the electronic states", "method": {"name": "r²SCAN, with Löwdin's projections of the states", "program": "our DFT code", "known_error": "In our tests on 61 crystals, our DFT code and VASP agreed within 0.05 eV on a centre and 1 point on a share nine times in ten, but another choice of orbitals often changes a share by 10 to 60% of itself, and typically moves a centre by 0.1 eV, or by 0.3 for an early metal's d and 0.7 for a metal's p."}, "notes": ["Our DFT code projects the states on free atoms' orbitals, made orthogonal by Löwdin's method, and our own script averages over energy, so counts and shares are approximate.", "A shell's centre is the mean energy of the middle 80% of its filled states, over all its element's atoms, and its marks are the means around their 10% and 90% points. Its count includes its share of the bonds, so a formally empty shell has one too.", "Energies are from the Fermi level, and states are counted down to −12 eV, or −17 for V 3d. A shell may have gaps between its marks, so its centre is a mean and needn't be a level. Weight in a distant band can pull a mark far out, and the centre too.", "Densities of states are of both spins, and are converged to about 5%, except beside narrow peaks and in dips. Those at the Fermi level are averaged over about 0.1 eV, so beside a steep edge they take in its tail.", "The rest of the states lies in shells that aren't named, such as most elements' outer s, or in no orbital, as between the atoms. Most metals' empty p shells aren't projected on, so their neighbours' counts and shares take in part of that weight.", "These states are calculated without spin–orbit coupling, which would split Ir 5d.", "The remaining notes are on the crystal's structure and ground state.", "A crystal with this formula and space group has been made, but this one began from another, predicted structure, and needn't have the same arrangement of atoms."], "caution": "The crystal's structure or ground state is in some doubt; see the notes after the results.", "structure": {"cell": {"a": 7.037, "b": 11.211, "c": 2.776}, "sites": [["V", "2a", 0, 0, 0], ["V", "2b", 0.5, 0, 0], ["V", "4i", 0, 0.2241, 0], ["Ir", "8q", 0.2278, 0.372, 0.5]], "relaxed_in": "r²SCAN", "starting_structure": "a calculated one from the Materials Project"}, "values": {"filled_shells": {"V 3d": {"electrons_per_atom": 3.9, "centre_eV": -2.46, "lower_mark_eV": -5.5, "upper_mark_eV": -0.5}, "Ir 5d": {"electrons_per_atom": 7.9, "centre_eV": -3.82, "lower_mark_eV": -5.8, "upper_mark_eV": -1.5}}, "states_at_the_fermi_level_per_eV_per_atom": 0.35, "mean_states_per_eV_per_atom_in_ranges_from_the_fermi_level": {"−1.5 to 0 eV": 0.85, "−0.3 to 0 eV": 0.47, "0 to 0.3 eV": 0.45, "0 to 1.5 eV": 1.28}, "shares_at_the_fermi_level_percent": {"V 3d": 71, "Ir 5d": 20, "the rest": 9}, "states_at_the_fermi_level_per_eV_per_atom_of_its_element": {"V 3d": 0.5, "Ir 5d": 0.14}}, "ground_state": {"method": "r²SCAN", "program": "our DFT code", "energy_above_hull_meV_per_atom": 20, "magnetic_order": "antiferromagnetic"}, "notes_on_the_results": {"notes": ["Within 1.5 eV of the Fermi level the density of states, per eV and atom and averaged over about 0.1 eV, is highest (1.78) at +1.35 eV. Within 1.5 eV of the Fermi level it is lowest (0.33) at +0.05 eV.", "The remaining notes are on the crystal's structure and ground state.", "The crystal lies 20 meV per atom above another structure of this formula, a measured one (COD 2310206) in space group Cmmm too but with its atoms arranged differently.", "DFT often gives a metal weak moments that the real one lacks, so this one's may not be real.", "In its magnetic order, a distortion shifts atoms by up to 0.02 Å, which is averaged out in the structure that is given."]}, "run_times": {"this_property": ["Our DFT code, r²SCAN single point with density of states (32 atoms, 6×6×6 k-mesh, 11×11×11 k-mesh for the density of states, spin-polarised): 7.0 min on 16 vCPUs (Intel Xeon)."]}}